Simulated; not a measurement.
{"formula": "Ti3NbMn", "space_group": "C2/m", "property": "Bader charges", "method": {"name": "r²SCAN, with Bader's analysis of the density", "program": "our DFT code", "known_error": "In our tests on over 100 crystals, our DFT code's and VASP's mean charges of an element differed by 0.01 e in the median, and by about 0.3 e at most, in perchlorates, where our DFT code's match a calculation with all the electrons."}, "notes": ["Sites are numbered by element in the order of the structure's list, and are given only where an element's atoms differ by 0.05 e or more.", "A Bader charge is not an oxidation state: in a salt it's usually smaller, and in an alloy it also counts how the atoms share the space.", "Our own script averages the atoms' charges, and gives any maximum of the density on a bond between two like atoms of a non-metal or metalloid to those atoms.", "Electrons between the atoms, as in an electride, count as an atom's unless the density has a maximum there."], "values": {"mean_charges_e": {"Ti": 0.83, "Nb": -0.82, "Mn": -1.66}, "charges_of_unlike_sites_e": {"Ti1": 1.03, "Ti2": 0.64, "Ti3": 0.81}, "mean_basin_volumes_Å3": {"Ti": 12.3, "Nb": 23.1, "Mn": 18.7}}, "structure": {"cell": {"a": 15.655, "b": 3.02, "c": 6.842, "beta": 102.89}, "sites": [["Ti", "4i", 0.003, 0, 0.207], ["Ti", "4i", 0.1853, 0, 0.8823], ["Ti", "4i", 0.1983, 0, 0.3199], ["Nb", "4i", 0.4032, 0, 0.4548], ["Mn", "4i", 0.3989, 0, 0.9408]], "relaxed_in": "r²SCAN", "starting_structure": "a calculated one from the Alexandria database"}, "ground_state": {"method": "r²SCAN", "program": "our DFT code", "energy_above_hull_meV_per_atom": 42, "magnetic_order": "none"}, "run_times": {"this_property": ["Our DFT code, r²SCAN single point with Bader charges (10 atoms, 648 k-points): 21 s on 16 vCPUs (AMD EPYC)."]}}